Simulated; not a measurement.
{"formula": "La4AuBr5", "space_group": "C2/m", "property": "orbital make-up of the electronic states", "method": {"name": "r²SCAN+rVV10, with Löwdin's projections of the states", "program": "our DFT code", "known_error": "In our tests on 61 crystals, our DFT code and VASP agreed within 0.05 eV on a centre and 1 point on a share nine times in ten, but another choice of orbitals often changes a share by 10 to 60% of itself, and typically moves a centre by 0.1 eV, or by 0.3 for an early metal's d and 0.7 for a metal's p."}, "notes": ["Our DFT code projects the states on free atoms' orbitals, made orthogonal by Löwdin's method, and our own script averages over energy, so counts and shares are approximate.", "A shell's centre is the mean energy of the middle 80% of its filled states, over all its element's atoms, and its marks are the means around their 10% and 90% points. Its count includes its share of the bonds, so a formally empty shell has one too.", "Energies are from the Fermi level, and states are counted down to −12 eV, or −17 for La 5d and Br 4p. A shell may have gaps between its marks, so its centre is a mean and needn't be a level. Weight in a distant band can pull a mark far out, and the centre too.", "Densities of states are of both spins, and are converged to about 5%, except beside narrow peaks and in dips. Those at the Fermi level are averaged over about 0.1 eV, so beside a steep edge they take in its tail.", "The rest of the states lies in shells that aren't named, such as most elements' outer s, or in no orbital, as between the atoms. Most metals' empty p shells aren't projected on, so their neighbours' counts and shares take in part of that weight.", "The d shell of La is wide enough to take in part of the neighbours' states, so its weight in the filled states and at the Fermi level can be too high.", "The f shell of La is empty in the free atom, so its count is mixed in from other states, and its weight in the filled states and at the Fermi level depends much on the projection.", "These states are calculated without spin–orbit coupling, which would split Au 5d and Br 4p."], "structure": {"cell": {"a": 18.788, "b": 4.182, "c": 8.827, "beta": 105.58}, "sites": [["La", "4i", 0.1677, 0, 0.0732], ["La", "4i", 0.4887, 0, 0.7613], ["Au", "2a", 0, 0, 0], ["Br", "2c", 0, 0, 0.5], ["Br", "4i", 0.3201, 0, 0.6652], ["Br", "4i", 0.3392, 0, 0.1925]], "relaxed_in": "r²SCAN+rVV10", "starting_structure": "a calculated one from the Alexandria database"}, "values": {"filled_shells": {"La 5d": {"electrons_per_atom": 2.0, "centre_eV": -2.62, "lower_mark_eV": -6.0, "upper_mark_eV": -0.2}, "La 4f": {"electrons_per_atom": 0.2, "centre_eV": -2.96, "lower_mark_eV": -5.5, "upper_mark_eV": -0.2}, "Au 5d": {"electrons_per_atom": 9.3, "centre_eV": -5.36, "lower_mark_eV": -5.7, "upper_mark_eV": -5.1}, "Br 4p": {"electrons_per_atom": 5.3, "centre_eV": -5.32, "lower_mark_eV": -6.1, "upper_mark_eV": -4.6}}, "states_at_the_fermi_level_per_eV_per_atom": 0.45, "mean_states_per_eV_per_atom_in_ranges_from_the_fermi_level": {"−1.5 to 0 eV": 0.4, "−0.3 to 0 eV": 0.56, "0 to 0.3 eV": 0.56, "0 to 1.5 eV": 1.92}, "shares_at_the_fermi_level_percent": {"La 5d": 75, "La 4f": 9, "Br 4p": 4, "Au 5d": 2, "the rest": 10}, "states_at_the_fermi_level_per_eV_per_atom_of_its_element": {"La 5d": 0.84, "La 4f": 0.099, "Au 5d": 0.1, "Br 4p": 0.037}}, "ground_state": {"method": "r²SCAN+rVV10", "program": "our DFT code", "energy_above_hull_meV_per_atom": 33, "magnetic_order": "none"}, "notes_on_the_results": {"notes": ["Within 1.5 eV of the Fermi level the density of states, per eV and atom and averaged over about 0.1 eV, is highest (8.36) at the upper end of that range. Unaveraged, it is under 0.002, as in a gap or a very light band, from about −3.87 to −1.27 eV."]}, "run_times": {"this_property": ["Our DFT code, r²SCAN+rVV10 single point with density of states (10 atoms, 324 k-points, 2,048-point k-mesh for the density of states): 2.0 min on 16 vCPUs (Intel Xeon)."]}}